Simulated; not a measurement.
{"material": "monolayer WSSe (Se side down) on ZrSiS", "family": "contacts to monolayer semiconductors", "design": {"channel": "Se-down-WSSe", "contact": "ZrSiS", "face": null}, "system": "monolayer WSSe (Se side down) on ZrSiS", "channel": "WSSe (Se side down)", "contact": "ZrSiS", "contact_structure": "ZrSiS type", "contact_face": "(001)", "method": "One unstrained sheet on a slab of the contact, relaxed in r²SCAN+rVV10 by our DFT code, with 0.1 eV of Gaussian smearing, from a structure that the learned potential PET-MAD had chosen and relaxed. The free sheet's HSE06 band edges, with spin–orbit shifts from r²SCAN in VASP, are placed by the electrostatic potential at the sheet's innermost atoms. The values are the cells' weighted mean.", "check_against_measurements": {"summary": "Against published spectra of 18 monolayers on clean conductors (such as those of Bruix et al.), hole barriers were 0.20 eV off (root mean square, and 0.64 at worst), and the change from one channel to another 0.13 eV off, while three monolayer transistors' electron barriers (Xing et al. and Liu et al.) were 0.16 to 0.63 eV under the calculated ones. The change from one contact to another is much less sure: in those spectra it was 0.23 eV off, no better than predicting no change (0.20), and in devices, mostly of thicker flakes that were calculated as one sheet, it was 0.34 eV off against 0.42, a gain that rests on one laboratory's series, with only 5 of 14 large calculated changes measured at half their size or more. One more measured contact gave no result, as its relaxation didn't settle. A later comparison, with one spectrum each of MoSSe, WSSe, PtTe₂, phosphorene, arsenene and PbI₂ (such as that of Sakano et al.), was worse: their hole barriers were 0.38 eV off (0.73 for phosphorene), and a change of channel 0.41 eV, against 0.73 for predicting none. Beyond those, only the dichalcogenides of Mo and W, PtSe₂, InSe and GaSe were compared. The other properties, the metallic compounds and most of the other contacts weren't.", "properties": {"electron barrier": {"bar": "missed, with an error of 0.23 eV in a change of contact in spectra, against 0.20 for predicting no change, though it met the bar in devices and, over all the spectra, for a change of channel", "least_change_taken_as_resolved": "0.45 eV"}, "hole barrier": {"bar": "missed, with an error of 0.23 eV in a change of contact in spectra, against 0.20 for predicting no change, though it met the bar in devices and, over all the spectra, for a change of channel", "least_change_taken_as_resolved": "0.45 eV"}}, "failed": {"a barrier's change between two contacts, against spectra": "an error in a change of 0.23 eV, against a bar of 0.40 and 0.20 for predicting no change, though it beat that against devices"}}, "limits": "This is an ideal, clean and static contact to an undoped sheet, unlike a metal that is evaporated straight onto one. The free sheet's edges are moved rigidly, which leaves out the contact's screening of the gap and the mixing of their states. Barriers read from transistors can be far lower. Only pure Fe, Co and Ni have spin, and no charge density wave is looked for, though a contact's free top layer can relax into one. The sheet can shift one thin slab's work function by up to about 0.3 eV.", "notes": ["its edges are moved with the potential at its middle, so once carriers enter a band that lies on one side, the barriers can be off by about 0.3 eV"], "definitions": "The electron barrier is the sheet's conduction edge less the Fermi level, and the hole barrier the Fermi level less its valence edge. The spacing is between the two facing planes of atoms. The work of separation parts the two without letting either relax.", "free_sheet": {"structure": "Janus 2H", "lattice_A": [3.233, 3.233], "ionisation_energy_eV": 5.216, "electron_affinity_eV": 3.286}, "values": {"electron_barrier_eV": 1.561, "hole_barrier_eV": 0.369, "work_function_of_slab_underside_eV": 4.863, "vacuum_level_change_on_adding_sheet_eV": 0.708, "rigid_work_of_separation_J_per_m2": 0.294, "spacing_between_outer_planes_A": 3.4}, "cells": [{"contact_thickness": "2 layers", "contact_strains": [0.0401, 0.007], "area_A2": 144.83, "weight": 1, "values": {"electron_barrier_eV": 1.561, "hole_barrier_eV": 0.369, "work_function_of_slab_underside_eV": 4.863, "vacuum_level_change_on_adding_sheet_eV": 0.708, "rigid_work_of_separation_J_per_m2": 0.294, "spacing_between_outer_planes_A": 3.4}, "largest_force_eV_per_A": 0.003, "structure_from_learned_potential": {"cell_A": [[-3.233, 11.199, 0.0], [-12.932, 0.0, 0.0], [0.0, 0.0, 34.907]], "symbols": ["W", "S", "Se", "W", "S", "Se", "W", "S", "Se", "W", "S", "Se", "W", "S", "Se", "W", "S", "Se", "W", "S", "Se", "W", "S", "Se", "W", "S", "Se", "W", "S", "Se", "W", "S", "Se", "W", "S", "Se", "W", "S", "Se", "W", "S", "Se", "W", "S", "Se", "W", "S", "Se", "S", "S", "S", "S", "S", "S", "S", "S", "S", "S", "S", "Zr", "Zr", "Zr", "Zr", "Zr", "Zr", "Zr", "Zr", "Zr", "Zr", "Zr", "Si", "Si", "Si", "Si", "Si", "Si", "Si", "Si", "Si", "Si", "Si", "Si", "Si", "Si", "Si", "Si", "Si", "Si", "Si", "Si", "Si", "Si", "Zr", "Zr", "Zr", "Zr", "Zr", "Zr", "Zr", "Zr", "Zr", "Zr", "Zr", "S", "S", "S", "S", "S", "S", "S", "S", "S", "S", "S", "S", "S", "S", "S", "S", "S", "S", "S", "S", "S", "S", "Zr", "Zr", "Zr", "Zr", "Zr", "Zr", "Zr", "Zr", "Zr", "Zr", "Zr", "Si", "Si", "Si", "Si", "Si", "Si", "Si", "Si", "Si", "Si", "Si", "Si", "Si", "Si", "Si", "Si", "Si", "Si", "Si", "Si", "Si", "Si", "Zr", "Zr", "Zr", "Zr", "Zr", "Zr", "Zr", "Zr", "Zr", "Zr", "Zr", "S", "S", "S", "S", "S", "S", "S", "S", "S", "S", "S"], "positions_A": [[-16.653, 6.89, 26.335], [-16.655, 8.754, 27.867], [-16.65, 8.758, 24.635], [-18.269, 9.69, 26.339], [-18.267, 11.556, 27.869], [-18.274, 11.558, 24.638], [-19.886, 12.49, 26.346], [-19.879, 14.357, 27.875], [-19.895, 14.356, 24.647], [-21.504, 15.288, 26.355], [-21.492, 17.158, 27.882], [-21.515, 17.153, 24.657], [-13.421, 6.891, 26.352], [-13.432, 8.755, 27.886], [-13.404, 8.764, 24.666], [-15.039, 9.69, 26.344], [-15.048, 11.554, 27.879], [-15.022, 11.562, 24.655], [-16.655, 12.49, 26.338], [-16.662, 14.353, 27.873], [-16.641, 14.36, 24.647], [-18.271, 15.289, 26.336], [-18.276, 17.153, 27.869], [-18.261, 17.158, 24.64], [-10.187, 6.89, 26.375], [-10.188, 8.757, 27.907], [-10.186, 8.754, 24.68], [-11.803, 9.692, 26.373], [-11.809, 11.557, 27.904], [-11.8, 11.558, 24.678], [-13.421, 12.492, 26.366], [-13.428, 14.356, 27.898], [-13.414, 14.362, 24.672], [-15.038, 15.292, 26.359], [-15.047, 17.155, 27.893], [-15.025, 17.164, 24.67], [-6.955, 6.887, 26.366], [-6.941, 8.759, 27.89], [-6.967, 8.75, 24.67], [-8.573, 9.687, 26.374], [-8.56, 11.559, 27.896], [-8.581, 11.546, 24.676], [-10.189, 12.487, 26.376], [-10.18, 14.358, 27.9], [-10.192, 14.346, 24.677], [-11.804, 15.287, 26.375], [-11.8, 17.156, 27.904], [-11.806, 17.149, 24.68], [-6.166, 9.163, 21.134], [-4.109, 6.104, 21.14], [-2.054, 3.047, 21.143], [0.0, -0.008, 21.139], [-11.165, 10.174, 21.142], [-9.11, 7.13, 21.141], [-7.053, 4.081, 21.136], [-4.993, 1.025, 21.132], [-14.108, 8.134, 21.136], [-12.047, 5.075, 21.135], [-9.986, 2.022, 21.137], [-6.608, 6.616, 20.202], [-4.551, 3.561, 20.208], [-2.493, 0.506, 20.21], [-3.669, 8.651, 20.211], [-11.603, 7.632, 20.203], [-9.547, 4.579, 20.205], [-7.49, 1.525, 20.204], [-8.667, 9.67, 20.202], [-1.612, 5.596, 20.21], [-12.485, 2.541, 20.207], [-13.661, 10.686, 20.203], [-5.14, 7.635, 18.056], [-3.084, 4.581, 18.057], [-1.026, 1.526, 18.057], [-15.134, 9.671, 18.056], [-10.138, 8.653, 18.055], [-8.081, 5.599, 18.055], [-6.023, 2.545, 18.055], [-7.198, 10.69, 18.055], [-13.077, 6.616, 18.056], [-11.019, 3.562, 18.056], [-8.962, 0.507, 18.055], [-7.641, 8.143, 18.064], [-5.583, 5.088, 18.064], [-3.526, 2.034, 18.065], [-4.702, 10.178, 18.065], [-12.637, 9.159, 18.064], [-10.58, 6.105, 18.065], [-8.523, 3.052, 18.065], [-9.699, 11.197, 18.064], [-2.645, 7.123, 18.065], [-13.519, 4.069, 18.065], [-11.462, 1.014, 18.064], [-6.172, 9.163, 15.903], [-4.115, 6.109, 15.903], [-2.057, 3.054, 15.903], [0.0, 0.0, 15.903], [-11.168, 10.181, 15.903], [-9.111, 7.127, 15.903], [-7.054, 4.072, 15.903], [-4.996, 1.018, 15.903], [-14.108, 8.145, 15.903], [-12.05, 5.091, 15.903], [-9.993, 2.036, 15.903], [-6.613, 6.618, 15.045], [-4.556, 3.564, 15.045], [-2.498, 0.509, 15.045], [-3.674, 8.654, 15.045], [-11.609, 7.636, 15.045], [-9.552, 4.582, 15.045], [-7.495, 1.527, 15.045], [-8.67, 9.672, 15.045], [-1.616, 5.6, 15.045], [-12.491, 2.545, 15.045], [-13.667, 10.69, 15.045], [-6.172, 9.163, 13.091], [-4.115, 6.109, 13.091], [-2.057, 3.054, 13.091], [0.0, 0.0, 13.091], [-11.168, 10.181, 13.091], [-9.111, 7.127, 13.091], [-7.054, 4.072, 13.091], [-4.996, 1.018, 13.091], [-14.108, 8.145, 13.091], [-12.05, 5.091, 13.091], [-9.993, 2.036, 13.091], [-6.613, 6.618, 12.233], [-4.556, 3.564, 12.233], [-2.498, 0.509, 12.233], [-3.674, 8.654, 12.233], [-11.609, 7.636, 12.233], [-9.552, 4.582, 12.233], [-7.495, 1.527, 12.233], [-8.67, 9.672, 12.233], [-1.616, 5.6, 12.233], [-12.491, 2.545, 12.233], [-13.667, 10.69, 12.233], [-5.143, 7.636, 10.074], [-3.086, 4.582, 10.074], [-1.029, 1.527, 10.074], [-15.136, 9.672, 10.074], [-10.14, 8.654, 10.074], [-8.082, 5.6, 10.074], [-6.025, 2.545, 10.074], [-7.201, 10.69, 10.074], [-13.079, 6.618, 10.074], [-11.022, 3.564, 10.074], [-8.964, 0.509, 10.074], [-7.642, 8.145, 10.074], [-5.584, 5.091, 10.074], [-3.527, 2.036, 10.074], [-4.702, 10.181, 10.074], [-12.638, 9.163, 10.074], [-10.581, 6.109, 10.074], [-8.523, 3.054, 10.074], [-9.699, 11.199, 10.074], [-2.645, 7.127, 10.074], [-13.52, 4.072, 10.074], [-11.462, 1.018, 10.074], [-6.172, 9.163, 7.919], [-4.115, 6.109, 7.919], [-2.057, 3.054, 7.919], [0.0, 0.0, 7.919], [-11.168, 10.181, 7.919], [-9.111, 7.127, 7.919], [-7.054, 4.072, 7.919], [-4.996, 1.018, 7.919], [-14.108, 8.145, 7.919], [-12.05, 5.091, 7.919], [-9.993, 2.036, 7.919], [-6.613, 6.618, 7.0], [-4.556, 3.564, 7.0], [-2.498, 0.509, 7.0], [-3.674, 8.654, 7.0], [-11.609, 7.636, 7.0], [-9.552, 4.582, 7.0], [-7.495, 1.527, 7.0], [-8.67, 9.672, 7.0], [-1.616, 5.6, 7.0], [-12.491, 2.545, 7.0], [-13.667, 10.69, 7.0]]}, "structure_after_dft": {"cell_A": [[-3.233, 11.199, 0.0], [-12.932, 0.0, 0.0], [0.0, 0.0, 34.907]], "symbols": ["W", "S", "Se", "W", "S", "Se", "W", "S", "Se", "W", "S", "Se", "W", "S", "Se", "W", "S", "Se", "W", "S", "Se", "W", "S", "Se", "W", "S", "Se", "W", "S", "Se", "W", "S", "Se", "W", "S", "Se", "W", "S", "Se", "W", "S", "Se", "W", "S", "Se", "W", "S", "Se", "S", "S", "S", "S", "S", "S", "S", "S", "S", "S", "S", "Zr", "Zr", "Zr", "Zr", "Zr", "Zr", "Zr", "Zr", "Zr", "Zr", "Zr", "Si", "Si", "Si", "Si", "Si", "Si", "Si", "Si", "Si", "Si", "Si", "Si", "Si", "Si", "Si", "Si", "Si", "Si", "Si", "Si", "Si", "Si", "Zr", "Zr", "Zr", "Zr", "Zr", "Zr", "Zr", "Zr", "Zr", "Zr", "Zr", "S", "S", "S", "S", "S", "S", "S", "S", "S", "S", "S", "S", "S", "S", "S", "S", "S", "S", "S", "S", "S", "S", "Zr", "Zr", "Zr", "Zr", "Zr", "Zr", "Zr", "Zr", "Zr", "Zr", "Zr", "Si", "Si", "Si", "Si", "Si", "Si", "Si", "Si", "Si", "Si", "Si", "Si", "Si", "Si", "Si", "Si", "Si", "Si", "Si", "Si", "Si", "Si", "Zr", "Zr", "Zr", "Zr", "Zr", "Zr", "Zr", "Zr", "Zr", "Zr", "Zr", "S", "S", "S", "S", "S", "S", "S", "S", "S", "S", "S"], "positions_A": [[-16.65, 6.891, 26.236], [-16.651, 8.755, 27.768], [-16.651, 8.76, 24.533], [-18.267, 9.691, 26.243], [-18.26, 11.558, 27.771], [-18.277, 11.559, 24.537], [-19.884, 12.491, 26.254], [-19.871, 14.36, 27.78], [-19.902, 14.358, 24.548], [-21.501, 15.291, 26.269], [-21.483, 17.161, 27.793], [-21.523, 17.154, 24.565], [-13.419, 6.896, 26.258], [-13.433, 8.758, 27.794], [-13.397, 8.771, 24.57], [-15.034, 9.694, 26.247], [-15.048, 11.556, 27.784], [-15.012, 11.567, 24.557], [-16.65, 12.492, 26.238], [-16.662, 14.354, 27.774], [-16.633, 14.363, 24.544], [-18.266, 15.29, 26.234], [-18.274, 17.153, 27.769], [-18.257, 17.161, 24.535], [-10.183, 6.893, 26.291], [-10.188, 8.759, 27.823], [-10.183, 8.757, 24.592], [-11.8, 9.696, 26.286], [-11.81, 11.56, 27.819], [-11.796, 11.564, 24.588], [-13.418, 12.497, 26.278], [-13.43, 14.361, 27.812], [-13.408, 14.37, 24.584], [-15.036, 15.297, 26.268], [-15.049, 17.16, 27.804], [-15.019, 17.172, 24.578], [-6.952, 6.89, 26.284], [-6.933, 8.763, 27.805], [-6.974, 8.748, 24.581], [-8.569, 9.688, 26.294], [-8.552, 11.563, 27.814], [-8.585, 11.544, 24.592], [-10.185, 12.488, 26.297], [-10.174, 14.361, 27.82], [-10.193, 14.344, 24.595], [-11.8, 15.29, 26.295], [-11.798, 17.159, 27.823], [-11.803, 17.149, 24.594], [-6.166, 9.172, 21.163], [-4.11, 6.112, 21.169], [-2.058, 3.057, 21.172], [-0.005, -0.002, 21.168], [-11.169, 10.175, 21.177], [-9.115, 7.137, 21.175], [-7.058, 4.092, 21.167], [-4.995, 1.034, 21.161], [-14.111, 8.133, 21.162], [-12.049, 5.069, 21.164], [-9.99, 2.016, 21.171], [-6.614, 6.622, 20.238], [-4.555, 3.568, 20.24], [-2.498, 0.512, 20.243], [-3.674, 8.653, 20.244], [-11.608, 7.635, 20.24], [-9.552, 4.581, 20.239], [-7.496, 1.527, 20.238], [-8.672, 9.674, 20.237], [-1.617, 5.596, 20.243], [-12.491, 2.541, 20.241], [-13.666, 10.688, 20.24], [-5.143, 7.637, 18.089], [-3.086, 4.582, 18.089], [-1.029, 1.527, 18.09], [-15.137, 9.671, 18.09], [-10.14, 8.654, 18.09], [-8.083, 5.601, 18.09], [-6.026, 2.547, 18.09], [-7.2, 10.692, 18.09], [-13.079, 6.616, 18.09], [-11.021, 3.561, 18.09], [-8.964, 0.508, 18.09], [-7.642, 8.146, 18.097], [-5.584, 5.092, 18.097], [-3.526, 2.038, 18.097], [-4.702, 10.182, 18.097], [-12.638, 9.162, 18.098], [-10.581, 6.108, 18.098], [-8.524, 3.054, 18.098], [-9.699, 11.2, 18.097], [-2.645, 7.126, 18.097], [-13.52, 4.071, 18.097], [-11.463, 1.016, 18.097], [-6.172, 9.163, 15.922], [-4.115, 6.109, 15.922], [-2.057, 3.054, 15.922], [0.0, 0.0, 15.922], [-11.168, 10.181, 15.922], [-9.111, 7.127, 15.922], [-7.054, 4.072, 15.922], [-4.996, 1.018, 15.922], [-14.108, 8.145, 15.922], [-12.05, 5.091, 15.922], [-9.993, 2.036, 15.922], [-6.613, 6.618, 15.079], [-4.556, 3.564, 15.079], [-2.498, 0.509, 15.079], [-3.674, 8.654, 15.079], [-11.609, 7.636, 15.079], [-9.552, 4.582, 15.079], [-7.495, 1.527, 15.079], [-8.67, 9.672, 15.079], [-1.616, 5.6, 15.079], [-12.491, 2.545, 15.079], [-13.667, 10.69, 15.079], [-6.172, 9.163, 13.126], [-4.115, 6.109, 13.126], [-2.057, 3.054, 13.126], [0.0, 0.0, 13.126], [-11.168, 10.181, 13.126], [-9.111, 7.127, 13.126], [-7.054, 4.072, 13.126], [-4.996, 1.018, 13.126], [-14.108, 8.145, 13.126], [-12.05, 5.091, 13.126], [-9.993, 2.036, 13.126], [-6.613, 6.618, 12.284], [-4.556, 3.564, 12.284], [-2.498, 0.509, 12.284], [-3.674, 8.654, 12.284], [-11.609, 7.636, 12.284], [-9.552, 4.582, 12.284], [-7.495, 1.527, 12.284], [-8.67, 9.672, 12.284], [-1.616, 5.6, 12.284], [-12.491, 2.545, 12.284], [-13.667, 10.69, 12.284], [-5.143, 7.636, 10.112], [-3.086, 4.582, 10.112], [-1.029, 1.527, 10.112], [-15.136, 9.672, 10.112], [-10.14, 8.654, 10.112], [-8.082, 5.6, 10.112], [-6.025, 2.545, 10.112], [-7.201, 10.69, 10.112], [-13.079, 6.618, 10.112], [-11.022, 3.564, 10.112], [-8.964, 0.509, 10.112], [-7.642, 8.145, 10.112], [-5.584, 5.091, 10.112], [-3.527, 2.036, 10.112], [-4.702, 10.181, 10.112], [-12.638, 9.163, 10.112], [-10.581, 6.109, 10.112], [-8.523, 3.054, 10.112], [-9.699, 11.199, 10.112], [-2.645, 7.127, 10.112], [-13.52, 4.072, 10.112], [-11.462, 1.018, 10.112], [-6.172, 9.163, 7.964], [-4.115, 6.109, 7.964], [-2.057, 3.054, 7.964], [0.0, 0.0, 7.964], [-11.168, 10.181, 7.964], [-9.111, 7.127, 7.964], [-7.054, 4.072, 7.964], [-4.996, 1.018, 7.964], [-14.108, 8.145, 7.964], [-12.05, 5.091, 7.964], [-9.993, 2.036, 7.964], [-6.613, 6.618, 7.026], [-4.556, 3.564, 7.026], [-2.498, 0.509, 7.026], [-3.674, 8.654, 7.026], [-11.609, 7.636, 7.026], [-9.552, 4.582, 7.026], [-7.495, 1.527, 7.026], [-8.67, 9.672, 7.026], [-1.616, 5.6, 7.026], [-12.491, 2.545, 7.026], [-13.667, 10.69, 7.026]]}}], "notes_on_the_results": {"notes": ["the sheet is polar, so its ionisation energy and affinity are those of the side that faces the contact; on the free sheet's far side the vacuum level differs from that side's by +0.71 eV, in r²SCAN"]}, "run_times": ["starting structure from the learned potential PET-MAD (180 atoms): 74 s on 16 vCPUs (AMD EPYC).", "r²SCAN+rVV10 relaxation in our DFT code (180 atoms): 1,479 s on 60 vCPUs (Intel Xeon).", "r²SCAN+rVV10 single point in our DFT code (180 atoms): 266 s on 60 vCPUs (Intel Xeon).", "r²SCAN+rVV10 single points on the whole and its two parts in our DFT code (180 atoms): 417 s on 60 vCPUs (Intel Xeon)."]}